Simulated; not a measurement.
{"formula": "ScIn(BO3)2", "space_group": "R-3", "property": "point defect", "of": {"defect": "F on O's site"}, "method": {"name": "HSE06 supercell at one k-point, with the atoms held where r²SCAN left them after a search in PBEsol, and corrected for its size", "program": "VASP 6.6.1, with our DFT code for the band gap and the permittivities, and pydefect 0.10.1 for the correction"}, "notes": ["Charges from +1 to −1 were calculated, in a supercell of 80 atoms whose images lie 9.6 Å apart. There, at one mean-value k-point, away from Γ, VASP relaxed eight defect structures with PBEsol, and then, with r²SCAN, the best at each charge that the defect held. A relaxation stops, often at its first step in the second functional, once it is predicted to gain under 4 meV more in the first or 8 meV in the second, and that gain is counted. One that runs out of steps may have up to 50 meV left. The size correction (after Kumagai and Oba) uses a static permittivity of 10.4 to 10.9 by axis.", "Only the nearest neighbours are listed, so longer bonds may be left out.", "The remaining notes are on the crystal's structure and ground state.", "The gap in r²SCAN is typically 20 to 30% too narrow, by our tests."], "caution": "Some of these results are doubtful; see the notes after them.", "values": {"host_band_gap_eV": 5.97, "stable_charges": null, "transition_levels": [{"charges": "+1/-1", "above_valence_band_eV": null, "below_conduction_band_eV": null}]}, "structure": {"cell": {"a": 4.804, "c": 15.387}, "sites": [["Sc", "3a", 0, 0, 0], ["In", "3b", 0, 0, 0.5], ["B", "6c", 0, 0, 0.2503], ["O", "18f", 0.0084, 0.2907, 0.7493]], "relaxed_in": "r²SCAN", "starting_structure": "a calculated one, made by putting other elements into a structure from the Materials Project or the Crystallography Open Database and relaxing it with the learned potential PET-OMat"}, "ground_state": {"method": "r²SCAN", "program": "our DFT code", "energy_above_hull_meV_per_atom": 0, "magnetic_order": "none"}, "notes_on_the_results": {"notes": ["VASP then ran HSE06 on three of the defect's structures and on the perfect cell, with the atoms held. Those are the states that were stable in r²SCAN or might become so, and the hybrid hasn't tested any other charge. The valence-band top is the perfect cell's highest level, moved by r²SCAN's step from its k-point to the true top, and the gap of 6.0 eV is HSE06's by our DFT code.", "The study in r²SCAN has these doubts. At a charge of −1, but for the move of the conduction-band bottom to HSE06's, electrons are bound hardly more deeply than in the perfect crystal, if at all, and may lie on the host. So that charge isn't counted. Whether a charge more negative than +1 is stable isn't known, since that turns on an energy that this method can't give. The hybrid ran only on its structures, so a level beside a charge of −1 isn't settled here either.", "As the Fermi level rises through the gap, the defect's charge seems to go from +1 to −1. (+1/−1) isn't settled, and came out 5.03 eV above the valence-band top and 0.95 eV below the conduction-band bottom. It takes more than one electron at once, but there the charge 0 lies 0.09 eV higher, so near that a negative U isn't shown.", "Counting from the valence-band top, the study from r²SCAN's energies, in the same gap, has (+1/−1) at 5.03 eV. Not all of that study's levels are settled.", "At a charge of +1, it has 1 B at 1.46 Å and 1 Sc at 2.29 Å, where O had 1 B at 1.38 Å, 1 Sc at 2.12 Å and 1 In at 2.18 Å (of which 1 In is now 2.42 Å away). At a charge of −1, it has 1 B at 1.40 Å and 1 Sc at 2.11 Å, where O had 1 B at 1.38 Å, 1 Sc at 2.12 Å and 1 In at 2.18 Å (of which 1 In is now 2.68 Å away), and lies 0.6 Å off the site.", "HSE06 often makes so wide a gap too narrow, by a few tenths of an eV or, in the widest, by over 2 eV, so levels may lie further from one edge or both than is given, and one just inside the true gap may be missed."], "on_the_method": {"known_error": "Twenty donors' levels were 0.13 eV from measured ones on average, but the eight deeper than 0.1 eV were 0.3 off and the worst 1.2."}}, "run_times": {"this_property": ["Our DFT code, r²SCAN single point (10 atoms, 100 k-points): 7 s on 4 vCPUs (Intel Xeon Platinum 8488C).", "Our DFT code, HSE06 single point with band energies (10 atoms, 4×4×4 k-mesh, bands at 1 k-point): 16 s on 16 vCPUs (AMD EPYC).", "Our DFT code, r²SCAN single point with band energies (10 atoms, 196 k-points, bands at 4 k-points): 6 s on 4 vCPUs (Intel Xeon).", "Our DFT code, r²SCAN DFPT Γ-point phonons, permittivity and Born charges with their ground state (10 atoms, 100 k-points, further k-points of its own for the field's response): 15 s on 16 vCPUs (AMD EPYC).", "pydefect, finite-size charge corrections, 9 runs: 2 to 3 s each on 4 vCPUs (AMD EPYC), summing to 24 s.", "Its runs, timed or not, include those on the perfect crystal, and the semilocal search for the defect's structures."]}}